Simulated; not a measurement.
{"formula": "La4Pd3Au", "space_group": "Pmm2", "property": "orbital make-up of the electronic states", "method": {"name": "r²SCAN, with Löwdin's projections of the states", "program": "our DFT code", "known_error": "In our tests on 61 crystals, our DFT code and VASP agreed within 0.05 eV on a centre and 1 point on a share nine times in ten, but another choice of orbitals often changes a share by 10 to 60% of itself, and typically moves a centre by 0.1 eV, or by 0.3 for an early metal's d and 0.7 for a metal's p."}, "notes": ["Our DFT code projects the states on free atoms' orbitals, made orthogonal by Löwdin's method, and our own script averages over energy, so counts and shares are approximate.", "A shell's centre is the mean energy of the middle 80% of its filled states, over all its element's atoms, and its marks are the means around their 10% and 90% points. Its count includes its share of the bonds, so a formally empty shell has one too.", "Energies are from the Fermi level, and states are counted down to −12 eV, or −17 for La 5d. A shell may have gaps between its marks, so its centre is a mean and needn't be a level. Weight in a distant band can pull a mark far out, and the centre too.", "Densities of states are of both spins, and are converged to about 5%, except beside narrow peaks and in dips. Those at the Fermi level are averaged over about 0.1 eV, so beside a steep edge they take in its tail.", "The rest of the states lies in shells that aren't named, such as most elements' outer s, or in no orbital, as between the atoms. Most metals' empty p shells aren't projected on, so their neighbours' counts and shares take in part of that weight.", "The d shell of La is wide enough to take in part of the neighbours' states, so its weight in the filled states and at the Fermi level can be too high.", "The f shell of La is empty in the free atom, so its count is mixed in from other states, and its weight in the filled states and at the Fermi level depends much on the projection.", "These states are calculated without spin–orbit coupling, which would split Au 5d."], "values": {"filled_shells": {"La 5d": {"electrons_per_atom": 2.1, "centre_eV": -2.09, "lower_mark_eV": -4.6, "upper_mark_eV": -0.2}, "La 4f": {"electrons_per_atom": 0.2, "centre_eV": -2.17, "lower_mark_eV": -4.5, "upper_mark_eV": -0.2}, "Pd 4d": {"electrons_per_atom": 9.2, "centre_eV": -3.32, "lower_mark_eV": -4.0, "upper_mark_eV": -2.6}, "Au 5d": {"electrons_per_atom": 9.5, "centre_eV": -5.25, "lower_mark_eV": -5.5, "upper_mark_eV": -4.5}}, "states_at_the_fermi_level_per_eV_per_atom": 0.81, "mean_states_per_eV_per_atom_in_ranges_from_the_fermi_level": {"−1.5 to 0 eV": 0.44, "−0.3 to 0 eV": 0.75, "0 to 0.3 eV": 0.88, "0 to 1.5 eV": 1.21}, "shares_at_the_fermi_level_percent": {"La 5d": 65, "La 4f": 7, "Pd 4d": 5, "Au 5d": 1, "the rest": 22}, "states_at_the_fermi_level_per_eV_per_atom_of_its_element": {"La 5d": 1.05, "La 4f": 0.11, "Pd 4d": 0.1, "Au 5d": 0.06}}, "structure": {"cell": {"a": 3.989, "b": 4.7, "c": 11.177}, "sites": [["La", "1a", 0, 0, 0], ["La", "1b", 0, 0.5, 0.2763], ["La", "1c", 0.5, 0, 0.5014], ["La", "1d", 0.5, 0.5, 0.7643], ["Pd", "1a", 0, 0, 0.7226], ["Pd", "1b", 0, 0.5, 0.548], ["Pd", "1c", 0.5, 0, 0.2241], ["Au", "1d", 0.5, 0.5, 0.05]], "relaxed_in": "r²SCAN", "starting_structure": "a calculated one from the Alexandria database"}, "ground_state": {"method": "r²SCAN", "program": "our DFT code", "energy_above_hull_meV_per_atom": 4, "magnetic_order": "none"}, "notes_on_the_results": {"notes": ["Within 1.5 eV of the Fermi level the density of states, per eV and atom and averaged over about 0.1 eV, is highest (2.04) at +1.40 eV. Within 1.5 eV of the Fermi level it is lowest (0.092) at −1.25 eV."]}, "run_times": {"this_property": ["Our DFT code, r²SCAN single point with density of states (8 atoms, 288 k-points, 1,428-point k-mesh for the density of states): 54 s on 16 vCPUs (AMD EPYC)."]}}